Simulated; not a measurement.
{"step": "CCCCC* → CCC* + C2*", "face": "γ-TiAl(110)", "about": "Part of a survey of atoms and small clusters of C, B, Si and P, some with N or O, which a precursor or co-reactant might leave in the thermal atomic layer deposition of TiAl on itself. The slab was cut from the crystal at rev-vdW-DF2's lattice (a = 2.808, c = 4.064 Å), and is 8.4 Å thick, with its lowest 57% of atoms held and Al outermost. Its indices are those of the usual four-atom cell, whose a is √2 times that one. In rev-vdW-DF2 it had the lowest surface energy, by only 1 to 3%, of 8 endings of 5 low-index faces that aren't polar, each in its smallest cell, at chemical potentials midway between those of the film's equilibria with its two neighbouring solids. In rev-vdW-DF2's tests of this slab with Cl, CO and an adatom, a finer k-mesh than the energies' moved an energy of adsorption by up to 0.02 eV (1.3%), a wider cell (where the site was the same) by 0.02 eV (1.4%), and more held layers by 0.09 eV (6.0%), where the percentages are of those energies' mean size. The film is taken to be this form of the crystal, though it may grow in another, or be amorphous. The clean slab has no moment in rev-vdW-DF2, but r²SCAN+rVV10 has a magnetic state that is 5 meV an atom lower, which isn't used.", "method": "Plane-wave PAW DFT in our DFT code. rev-vdW-DF2 made the structures and vibrations, from starts that learned potentials proposed, and r²SCAN+rVV10, optB88-vdW and RPBE are single points on those structures. optB88-vdW is close kin to rev-vdW-DF2, so their agreement shows little, and RPBE has no dispersion, so it binds large fragments too weakly. A star marks what is adsorbed. Each fragment is alone in its cell on a clean face, where a film that grows is crowded and rough. Energies are electronic, with no zero-point energy unless they say so. The slab is Al48Ti36, with its lowest 48 atoms held, in a cell of 1.37 nm² by 22.5 Å, with a dipole correction. Its k-mesh is 2×2 shifted for structures and 3×3 for energies, which are extrapolated from a Gaussian smearing of 0.2 eV. Each energy had a search for lower electronic states. rev-vdW-DF2's also tested for a magnet, and the other methods have spin only where it found one. Wavenumbers are with the slab held still, so by the reduced mass the stretch of a bond to one of its atoms is too low, by up to about half where that atom is much the lighter. Reactants and products are each at their lowest found, and apart, from runs that aren't among those timed here. Atoms count as bonded within 1.22 times the sum of their covalent radii plus 0.1 Å, and hollows of different stacking aren't told apart.", "search": "The learned potential PET-MAD began 18 scans and 40 guesses with the bonds half made, and refined the lowest, which it also tried at 24 other places. Another learned potential climbed from 32 copies of the lowest tops. DFT tried 3 of the lowest paths, and a lower one may exist. Moves between sites and conformers are taken to be faster than the step. One calculator jumped between all these structures, which is the likely cause of any warning on its trajectory's energy.", "known_errors": ["Against 15 barriers of small molecules on Ru, Rh, Ir and NiAl, derived from measurements (three are those of functionals that match molecular beams, one of them RPBE), the mean absolute error was 0.41 eV (46% of the mean size) in rev-vdW-DF2, 0.50 (55%) in r²SCAN+rVV10, 0.35 (39%) in optB88-vdW and 0.16 (18%) in RPBE. On average rev-vdW-DF2 put the 7 from the gas 0.56 eV (77%) too low, the 5 splittings on the surface 0.29 eV (31%) too low and the 3 recombinations 0.28 eV (22%) too high. In rev-vdW-DF2, 29 differences between them of over 0.2 eV (0.87 on average) were 58% off, and 86% had the right sign. So rev-vdW-DF2 missed our pass mark (0.2 eV and 25%, with differences under 50% off and 85% right in sign). RPBE met it. Trends between faces are barely tested. No measured case had a halogen, a precursor or a large ligand, or was on Mo or a silicide.", "No measured case had B, Si, P, a bare cluster or a C–C scission, and the error in an energy of formation grows with each atom.", "A random 162 steps were searched again on PET-MAD alone, about three times as hard and from another seed. In rev-vdW-DF2 its top was over 0.1 eV lower (about 14% of a typical barrier) in 24, and that much higher in 11. Only 10 of the lower ones were converged saddles that lead to the products, and those were at most 0.5 eV lower.", "As a test of the program alone, VASP made r²SCAN+rVV10 single points on the same structures for 1099 steps of smaller fragments without spin. Its barriers differed from our DFT code's by a mean 0.004 eV (0.6% of their mean size), and by at most 0.03."], "outcome": "The top is a saddle that was converged on DFT's forces, with a negative curvature along its mode. DFT relaxations from its two sides gave the structures before and after it. Those could stop at 0.05 eV/Å, so either may be a shelf and no true minimum.", "top_above_the_reactants_eV": {"rev-vdW-DF2": 1.32, "r²SCAN+rVV10": 1.36, "optB88-vdW": 1.24, "RPBE": 1.31, "range": "0.12 eV, 9% of their mean size (0.12 eV without RPBE)"}, "reaction_energy_eV": {"rev-vdW-DF2": 0.17, "r²SCAN+rVV10": 0.16, "optB88-vdW": 0.06, "RPBE": 0.25, "range": "0.19 eV, 119% of their mean size (0.11 eV without RPBE)", "signs": "agree"}, "rates": {"about": "By transition-state theory, at kT/h over the highest in free energy of the top and the two sides, with no tunnelling, diffusion or count of equivalent paths. Where two fragments meet, a constant is per site, and is to be multiplied by both coverages. The adsorbate's atoms vibrate harmonically on a rigid slab, with imaginary modes and those under 50 cm⁻¹ raised to that, which understates the entropy of what is loosely bound.", "°C": [200, 300, 400], "forward": {"rev-vdW-DF2_zero_point_change_to_the_top_eV": -0.05, "rev-vdW-DF2_prefactor_over_the_top_at_300_°C_per_s": "1.4e+13", "log10_rate_constant_per_s": {"rev-vdW-DF2": [-0.5, 2.0, 3.7], "r²SCAN+rVV10": [-0.8, 1.7, 3.4], "optB88-vdW": [0.4, 2.7, 4.3], "RPBE": [-0.4, 2.1, 3.8], "range": [1.2, 1.0, 0.9], "range_without_RPBE": [1.2, 1.0, 0.9]}}, "backward": {"rev-vdW-DF2_zero_point_change_to_the_top_eV": -0.03, "rev-vdW-DF2_prefactor_over_the_top_at_300_°C_per_s": "4.0e+12", "log10_rate_constant_per_s": {"rev-vdW-DF2": [0.6, 2.7, 4.2], "r²SCAN+rVV10": [0.1, 2.3, 3.9], "optB88-vdW": [0.2, 2.4, 3.9], "RPBE": [1.5, 3.5, 4.9], "range": [1.4, 1.2, 1.0], "range_without_RPBE": [0.5, 0.4, 0.3]}}}, "in_rev-vdW-DF2": {"apart": {"CCCCC*": "C to 2 Al and 2 Ti (×3); C to 2 Al and 1 Ti (×2)", "C2*": "C to 1 Al and 2 Ti (×2)", "CCC*": "C to 2 Al and 2 Ti (×2); C to 2 Al and 1 Ti"}, "along_the_path": {"before": {"eV_against_the_top_on_the_structures_mesh": -1.33, "parting_C2–C3_Å": 1.47, "bonded": "C to 2 Al and 2 Ti (×3); C to 2 Al and 1 Ti (×2)"}, "top": {"eV_against_the_top_on_the_structures_mesh": 0.0, "parting_C2–C3_Å": 2.56, "bonded": "C to 2 Al and 2 Ti (×3); C to 1 Al and 1 Ti; C to 2 Al and 1 Ti"}, "after": {"eV_against_the_top_on_the_structures_mesh": -0.02, "parting_C2–C3_Å": 2.81, "bonded": "C to 2 Al and 2 Ti (×3); C to 1 Al; C to 2 Al and 1 Ti"}}, "at_the_top": {"bonds_to_the_slab_Å": {"C1–Ti(s)": [2.13, 2.21], "C1–Al(s)": [2.18, 2.2], "C2–Al(s)": [2.05], "C2–Ti(s)": [2.61], "C3–Al(s)": [2.06, 2.11], "C3–Ti(s)": [2.09, 2.18], "C4–Ti(s)": [2.18], "C4–Al(s)": [2.21, 2.24], "C5–Ti(s)": [2.09, 2.21], "C5–Al(s)": [2.09, 2.1]}, "own_bonds_Å": {"C1–C2": 1.32, "C3–C4": 1.4, "C4–C5": 1.41}, "bader_charge_e": -5.87, "bader_charges_e": {"C1": -1.37, "C2": -0.7, "C3": -1.44, "C4": -0.87, "C5": -1.5}, "work_function_eV": {"clean": 4.29, "with_it": 4.41}, "d_band_centre_of_the_bonded_atoms_when_clean_eV": 1.13, "largest_move_of_a_slab_atom_Å": 0.32, "wavenumbers_cm-1": "113 308 317 355 368 395 409 427 453 488 500 558 993 1300 1410", "structure_Å": "C1 0.00 0.00 0.34; C2 -0.60 -0.83 1.18; C3 0.13 -3.08 0.21; C4 -0.36 -4.34 0.57; C5 0.08 -5.64 0.24; Ti(s) 0.07 -1.56 -1.22; Ti(s) 0.16 1.34 -1.30; Al(s) -2.17 0.03 0.20; Al(s) 2.18 -0.03 0.08; Ti(s) 0.07 -4.36 -1.56; Al(s) 2.18 -2.91 0.10; Al(s) -1.97 -2.83 0.18; Al(s) -2.01 -5.73 0.10; Ti(s) 0.04 -7.11 -1.24; Al(s) 2.17 -5.76 0.08"}}, "doubts": ["Some of these results are doubtful; see the notes after them."], "notes_on_the_results": {"doubts": ["On a rigid slab the saddle has no imaginary mode, so its lowest one is left out of the rates."]}, "run_times": ["a search for a fragment's poses with the learned potential PET-MAD (89 atoms): 501 s on 16 vCPUs (AMD EPYC).", "a search for a step's saddles with the learned potential PET-MAD (89 atoms): 1,286 s on 16 vCPUs (AMD EPYC).", "rev-vdW-DF2 search for a saddle and its ends in our DFT code, with the learned potential PET-MAD choosing the steps, 2 runs (89 atoms): 664 to 1,654 s each on 16 vCPUs (AMD EPYC, Intel Xeon).", "rev-vdW-DF2 relaxation of a slab in our DFT code (84 atoms): 24 s on 16 vCPUs (AMD EPYC).", "rev-vdW-DF2 single point on a slab in our DFT code, with a search for lower electronic states, 3 runs (84 to 89 atoms): 16 to 288 s each on 16 vCPUs (AMD EPYC).", "r²SCAN+rVV10 single point on a slab in our DFT code, with a search for lower electronic states, 2 runs (84 to 89 atoms): 80 to 395 s each on 16 vCPUs (AMD EPYC, Intel Xeon).", "optB88-vdW single point on a slab in our DFT code, with a search for lower electronic states, 2 runs (84 to 89 atoms): 35 to 86 s each on 16 vCPUs (AMD EPYC, Intel Xeon).", "RPBE single point on a slab in our DFT code, with a search for lower electronic states, 2 runs (84 to 89 atoms): 23 to 46 s each on 16 vCPUs (AMD EPYC, Intel Xeon).", "searches for saddles and their ends with a learned potential, and not DFT (89 atoms): 28 s on one shared H100.", "rev-vdW-DF2 force constants of an adsorbate by finite differences in our DFT code (89 atoms): 536 s on 16 vCPUs (Intel Xeon)."]}